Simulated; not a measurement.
{"formula": "C16H12FNO2S", "space_group": "P-1", "property": "refractive index and optical absorption", "method": {"name": "r²SCAN+rVV10 by independent particles, moved to HSE06's gap, without excitons, local fields, phonons or spin–orbit coupling", "program": "dft", "known_error": "In our tests on three crystals of molecules or rare-gas atoms the refractive index was 6 to 9% too high, partly because their relaxed cells are denser than the measured ones."}, "notes": ["Local fields, which are strong in a molecule or a molecular ion, would lower the index most along its bonds, and can halve the birefringence, though they hardly changed a carbonate's.", "The onsets rest on HSE06's gap, which is too narrow in such crystals, and leave out excitons, which lower a real edge and so take back much of that error, or reverse it. In our two tests, that gap lay 0.3 and 0.4 eV above the measured edge of absorption.", "Coordinates of k are in the reciprocal axes of the conventional cell.", "The remaining notes are on the crystal's structure and ground state.", "In a crystal of molecules, the gap in r²SCAN+rVV10 was typically 35 to 45% narrower than by G₀W₀ in our tests."], "values": {"refractive_index_at_long_wavelengths": 1.8, "electronic_permittivity": 3.25, "refractive_index_at_589_nm": 1.86, "refractive_index_at_589_nm_by_polarisation": {"nearly perpendicular to the ac plane": 1.64, "at 18° from a": 1.87, "at 28° from c": 2.04}, "birefringence_at_long_wavelengths": 0.328, "birefringence_at_589_nm": 0.394, "abbe_number": 19, "onset_of_direct_absorption_at_1_per_μm_eV": 4.19, "onset_above_band_gap_eV": 0.02, "onset_of_direct_absorption_at_10_per_μm_eV": 4.2, "direct_absorption_at_589_nm_per_μm": 0, "efficiency_of_an_ideal_solar_cell_0.5_μm_thick_by_direct_absorption_percent": 0.0}, "structure": {"cell": {"a": 6.202, "b": 7.443, "c": 14.85, "alpha": 95.99, "beta": 100.02, "gamma": 105.55}, "sites": [["C", "2i", 0.0056, 0.3412, 0.186], ["C", "2i", 0.0188, 0.7701, 0.5724], ["C", "2i", 0.0134, 0.2087, 0.1023], ["C", "2i", 0.0823, 0.0432, 0.1145], ["C", "2i", 0.0736, 0.307, 0.2824], ["C", "2i", 0.0873, 0.7466, 0.6632], ["C", "2i", 0.1605, 0.2737, 0.631], ["C", "2i", 0.2128, 0.7847, 0.8748], ["C", "2i", 0.2119, 0.2583, 0.4672], ["C", "2i", 0.2333, 0.2588, 0.7231], ["C", "2i", 0.2848, 0.2375, 0.5645], ["C", "2i", 0.3042, 0.3356, 0.321], ["C", "2i", 0.372, 0.3111, 0.4117], ["C", "2i", 0.4326, 0.2089, 0.751], ["C", "2i", 0.444, 0.8301, 0.3145], ["C", "2i", 0.4825, 0.184, 0.5934], ["H", "2i", 0.0541, 0.4874, 0.1746], ["H", "2i", 0.0616, 0.2741, 0.044], ["H", "2i", 0.0092, 0.3191, 0.6111], ["H", "2i", 0.1475, 0.8167, 0.5323], ["H", "2i", 0.1355, 0.2872, 0.7739], ["H", "2i", 0.2679, 0.7715, 0.6919], ["H", "2i", 0.3136, 0.9052, 0.8502], ["H", "2i", 0.2912, 0.8729, 0.2936], ["H", "2i", 0.4321, 0.3828, 0.2805], ["H", "2i", 0.4214, 0.8491, 0.4571], ["H", "2i", 0.447, 0.6594, 0.5592], ["H", "2i", 0.4934, 0.2025, 0.8232], ["O", "2i", 0.2394, 0.5269, 0.9786], ["O", "2i", 0.4366, 0.1777, 0.9878], ["N", "2i", 0.1443, 0.9118, 0.1239], ["S", "2i", 0.3804, 0.6846, 0.9491], ["F", "2i", 0.4948, 0.6004, 0.8739]], "relaxed_in": "r²SCAN+rVV10", "starting_structure": "a measured one from the Crystallography Open Database"}, "ground_state": {"method": "r²SCAN+rVV10", "program": "dft", "energy_above_hull_meV_per_atom": 281, "magnetic_order": "none"}, "notes_on_the_results": {"notes": ["Every transition is moved up by 0.68 eV, which makes the least direct gap 4.19 eV, as in HSE06. The band gap in HSE06 is 4.17 eV, and without phonons nothing is absorbed between the two.", "The transition across r²SCAN+rVV10's least direct gap, at the zone-boundary point k = (0, 0.5, −0.5), is forbidden or nearly so: its Kane energy 2|p|²/m is under 0.01 eV. The first transition at that point whose mean Kane energy is 1 eV or more lies 0.30 eV higher. But absorption is strong just above that gap, so the transition across the least direct gap doesn't describe the edge.", "Some polarisation reaches 1 per μm at 4.19 eV, and at 4.79 eV all of them do, a spread of 0.60 eV. The first polarisation lies at 12° from c and the last at 23° from b, 86° apart.", "Up to 11 eV, the mean ε₂, smoothed by 0.1 eV, has 5 peaks, of which the lowest in energy and the most prominent are 4.0 at 4.5 eV, 3.3 at 5.8 eV, 2.1 at 6.6 eV and 2.0 at 7.6 eV.", "The remaining notes are on the crystal's structure and ground state.", "Its volume ends 8% smaller than in the measured structure from which it began. The calculation leaves out thermal and zero-point expansion."]}, "run_times": {"this_property": ["HSE06 single point with band energies (66 atoms, 12 k-points, bands at 7 k-points): 45 s on 32 vCPUs (Intel Xeon).", "r²SCAN+rVV10 single point with independent-particle optics (66 atoms, 30 k-points, 263 bands, k·p interpolation between the k-points): 48 s on 16 vCPUs (AMD EPYC).", "r²SCAN+rVV10 single point with independent-particle optics (66 atoms, 30 k-points, 1 k-point for the optics, 99 empty bands): 42 s on 16 vCPUs (Intel Xeon).", "Together these used 48 vCPU-minutes."]}}